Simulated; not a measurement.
{"formula": "ZnSb2O4", "space_group": "P4_2/mbc", "property": "vacancy", "of": {"defect": "Sb vacancy", "charge": 0}, "method": {"name": "r²SCAN supercell, relaxed in a fixed cell", "program": "dft", "known_error": "In 25 pure metals the vacancy's energy was 0.3 eV from the measured one on average and up to 1.1 eV off, and five vacancies other than O's in compounds with a gap were 0.2 to 1.1 eV too low; no alloy or metallic compound was checked, and of magnetic compounds only two oxides, whose O vacancies were 0.3 and 0.9 eV too high."}, "notes": ["It is in a supercell of 84 atoms that repeats every 10.4 Å.", "In the compound the chemical potential of Sb is at most its element's, and wherever it is lower, the vacancy costs less by as much.", "Only the neutral defect was calculated, though in a crystal with a gap a charged one may cost less.", "The values leave out spin–orbit coupling.", "The remaining notes are on the crystal's structure and ground state.", "The gap in r²SCAN is typically 20 to 30% too narrow, by our tests."], "caution": "Some of these results are doubtful; see the notes after them.", "values": {"formation_energy_with_its_atom_put_in_its_element_eV": 4.86, "the_same_with_no_atom_moved_eV": 8.14, "element_as": "rhombohedral Sb (space group R-3m)", "change_of_net_moment_muB": 1.0}, "structure": {"cell": {"a": 8.559, "c": 5.949}, "sites": [["Zn", "4d", 0, 0.5, 0.25], ["Sb", "8h", 0.1633, 0.1782, 0], ["O", "8g", 0.1806, 0.6806, 0.25], ["O", "8h", 0.138, 0.4043, 0]], "relaxed_in": "r²SCAN", "starting_structure": "a measured one from the Crystallography Open Database"}, "ground_state": {"method": "r²SCAN", "program": "dft", "energy_above_hull_meV_per_atom": 0, "magnetic_order": "none"}, "notes_on_the_results": {"notes": ["Relaxing moves the nearest atoms: 3 O by 0.11 to 1.37 Å outwards. The distances that shorten by 0.4 Å or more, to under 3.6 Å, are 1 O–Sb from 2.90 to 1.88 Å, 3 O–Sb from 3.45 to 2.04 Å, 1 O–Sb from 3.51 to 2.15 Å, 1 O–Sb from 2.90 to 2.37 Å, 1 Sb–Sb from 4.45 to 3.47 Å, 2 O–Sb from 3.46 to 2.83 Å and 8 more, which may include new bonds. Further out, 2 Sb and 3 O move by 0.8 to 2.1 Å.", "The crystal's gap in r²SCAN is 3.03 eV, and the vacancy leaves 1.0 empty states in it, about 1.0 eV above the valence band. Further empty levels lie down to about 0.2 eV under the conduction band, and its filled levels lie up to about 0.2 eV above the valence band.", "Many real oxides, nitrides and halides trap a hole on one or two anions beside a cation's vacancy, and a functional without exact exchange tends to spread it. So such a vacancy's empty levels may lie much deeper in the gap, and nothing here shows that it is a shallow acceptor.", "A learned potential (PET-OMat) gave DFT its first guess, and found no other low minimum by pushing the atoms around this vacancy. Four further starting structures for DFT had a new bond between two of the vacancy's anions, or one anion moved into the empty site. Those gave no clearly lower form. Also relaxed: the same site from the undistorted crystal, 0.36 eV higher (its largest move is O's 1.76 Å and its shortest new contact is O–Sb at 1.91 Å); the same site from a starting structure with an anion in the empty site, 1.31 eV higher (its largest move is O's 1.12 Å and its shortest new contact is O–O at 1.32 Å); the same site from a starting structure with bonded anions, 1.37 eV higher (its largest move is O's 0.97 Å and its shortest new contact is O–O at 1.32 Å); the same site from a starting structure with bonded anions, 2.07 eV higher.", "The remaining notes are on the crystal's structure and ground state.", "Learned potentials relaxed some other structures of this formula and put them higher, and DFT didn't calculate them, so one may still be lower."]}, "run_times": {"this_property": ["The learned potential PET-OMat, relaxations of a supercell with a vacancy (83 atoms, 1 defect position): 4.1 min on 16 vCPUs (AMD EPYC).", "r²SCAN relaxation in a fixed cell, 13 runs (9 k-points): from 79 s (83 atoms, 8 steps) to 3.8 min (83 atoms, 19 steps) on 16 vCPUs (AMD EPYC), summing to 35 min.", "r²SCAN single point, 14 runs (83 atoms, spin-polarised): from 52 s to 1.9 min (both of those: 9 k-points) on 16 vCPUs (AMD EPYC), summing to 17 min.", "r²SCAN single point, 2 runs (28 atoms): 18 s (27 k-points) and 29 s (48 k-points) on 4 vCPUs (AMD EPYC).", "Together these used 15 vCPU-hours.", "Its runs, timed or not, include those on the perfect crystal, but not any shared ones behind its element's energy."]}}